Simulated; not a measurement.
{"formula": "GeS", "space_group": "Imm2", "property": "Raman spectrum", "method": {"name": "harmonic modes at Γ, from force constants by displacements in r²SCAN+rVV10, and Born charges and Raman tensors by perturbation theory in r²SCAN, with Placzek's formula for a powder's areas at 532 nm and 300 K, off resonance", "program": "The DFT code, with our own scripts for the modes, their symmetries and their areas", "known_error": "In our tests on 40 insulators, half of 110 measured Raman lines were met within 1.4%, and nine in ten within 7%; the line of largest area was the one that is measured strongest in 8 of 10 crystals (whose spectra we took from memory), and no efficiency was set against a measured one."}, "notes": ["Strongest means of largest area. Widths aren't calculated, and a narrow line may stand taller.", "Only a few kinds of bond are examined in naming a mode's motion, so it may also stretch others.", "Stability away from Γ wasn't calculated."], "caution": "Some of these results are doubtful; see the notes after them.", "values": {"lines_allowed_by_symmetry": 9, "strongest_line_cm-1": 245, "strongest_line_percent_of_area": 46, "strongest_line_efficiency_1e-9_per_cm_per_sr": 8300, "total_efficiency_1e-9_per_cm_per_sr": 18000, "lines": [{"frequency_cm-1": 95, "symmetry": "A2", "area_percent_of_strongest": "<1", "kinetic_energy_and_motion": "Ge 86%"}, {"frequency_cm-1": 114, "symmetry": "A1", "area_percent_of_strongest": 84, "kinetic_energy_and_motion": "Ge 76%, S 24%"}, {"frequency_cm-1": 119, "symmetry": "B2", "area_percent_of_strongest": "<1", "kinetic_energy_and_motion": "Ge 79%, S 21%"}, {"frequency_cm-1": 224, "symmetry": "B1", "area_percent_of_strongest": 15, "kinetic_energy_and_motion": "S 69%, Ge 31%; stretches Ge–S"}, {"frequency_cm-1": 245, "symmetry": "A1", "area_percent_of_strongest": 100, "kinetic_energy_and_motion": "S 73%, Ge 27%"}, {"frequency_cm-1": 245, "symmetry": "A2", "area_percent_of_strongest": 1, "kinetic_energy_and_motion": "S 86%; stretches Ge–S"}, {"frequency_cm-1": 279, "symmetry": "A1", "area_percent_of_strongest": 13, "kinetic_energy_and_motion": "S 72%, Ge 28%; stretches Ge–S"}, {"frequency_cm-1": 286, "symmetry": "B2", "area_percent_of_strongest": 4, "kinetic_energy_and_motion": "S 73%, Ge 27%"}, {"frequency_cm-1": 309, "symmetry": "B2", "area_percent_of_strongest": 2, "kinetic_energy_and_motion": "S 75%, Ge 25%; stretches Ge–S"}], "optical_modes_by_where_symmetry_allows_them": {"Raman": "2A2", "Raman and infrared": "3A1 + B1 + 3B2"}, "mean_electronic_permittivity": 8.06}, "measured": ["Measured on GeS (Pnma): electronic permittivity 14.8 (along c)."], "structure": {"cell": {"a": 3.564, "b": 12.023, "c": 4.46}, "sites": [["Ge", "4d", 0, 0.1433, 0], ["S", "4d", 0, 0.3379, 0.136]], "relaxed_in": "r²SCAN+rVV10", "starting_structure": "a calculated one from the Alexandria database"}, "ground_state": {"method": "r²SCAN+rVV10", "program": "dft", "energy_above_hull_meV_per_atom": 80, "magnetic_order": "none"}, "notes_on_the_results": {"notes": ["The line at 114 cm⁻¹ is 84% as strong as the strongest, so a small error could make them change places.", "In the vibration at 245 cm⁻¹, with the largest move of an atom taken as 0.1 Å, the first-order changes of length include +0.02 to +0.12 Å for Ge–S (2.42 Å long).", "With a least direct gap of only 1.44 eV in r²SCAN+rVV10, the Raman strengths are rough, and in our test a gap of 1.2 eV gave ZnO the wrong strongest line. They grow fast as a gap narrows, so any error in the gap shows in them, and a laser of 2.33 eV that is near the real gap, or above it, gives other strengths, by resonance.", "Polar modes are given at their transverse frequencies, with only the Raman area that is scattered within about 15 cm⁻¹ of those. Their longitudinal and oblique waves scatter at other frequencies, up to 339 cm⁻¹, and are left out of the lines, the total and the shares.", "The remaining notes are on the crystal's structure and ground state.", "In a separate calculation of its elastic constants at 0 K, a strain lowered the structure's energy, so it came out mechanically unstable. These values are for it undistorted.", "Another structure of this formula, a measured one (COD 2107064) in space group Pnma, lies 60 meV per atom below the crystal.", "In r²SCAN+rVV10, a gap as narrow as this crystal's is often half the real one, or less."]}, "run_times": {"this_property": ["r²SCAN+rVV10 finite-difference Γ-point phonons with their ground state (4 atoms, 240 k-points): 25 s on 16 vCPUs (Intel Xeon).", "r²SCAN DFPT permittivity and Born charges with their ground state (4 atoms, 240 k-points, further k-points of its own for the field's response): 60 s on 4 vCPUs (Intel Xeon).", "r²SCAN DFPT Raman tensors and χ⁽²⁾ with their ground state (4 atoms, 7×7×7 k-mesh, 12×12×12 k-mesh for the density and further k-points of its own for the field's response): 2.3 min on 16 vCPUs (Intel Xeon).", "Together these used 47 vCPU-minutes."]}}